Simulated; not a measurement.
{"formula": "La2YMg2", "space_group": "Cmmm", "property": "Bader charges", "method": {"name": "r²SCAN, with Bader's analysis of the density", "program": "our DFT code", "known_error": "In our tests on over 100 crystals, our DFT code's and VASP's mean charges of an element differed by 0.01 e in the median, and by about 0.3 e at most, in perchlorates, where our DFT code's match a calculation with all the electrons."}, "notes": ["A Bader charge is not an oxidation state: in a salt it's usually smaller, and in an alloy it also counts how the atoms share the space.", "Our own script averages the atoms' charges, and gives any maximum of the density on a bond between two like atoms of a non-metal or metalloid to those atoms.", "Electrons between the atoms, as in an electride, count as an atom's unless the density has a maximum there."], "values": {"mean_charges_e": {"La": 0.26, "Y": 0.97, "Mg": -0.75}, "mean_basin_volumes_Å3": {"La": 35.6, "Y": 23.6, "Mg": 29.4}}, "structure": {"cell": {"a": 3.904, "b": 20.605, "c": 3.823}, "sites": [["La", "4i", 0, 0.1873, 0], ["Y", "2a", 0, 0, 0], ["Mg", "4j", 0, 0.414, 0.5]], "relaxed_in": "r²SCAN", "starting_structure": "a calculated one from the Alexandria database"}, "ground_state": {"method": "r²SCAN", "program": "our DFT code", "energy_above_hull_meV_per_atom": 69, "magnetic_order": "none"}, "run_times": {"this_property": ["Our DFT code, r²SCAN single point with Bader charges (5 atoms, 640 k-points): 33 s on 4 vCPUs (Intel Xeon)."]}}